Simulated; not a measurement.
{"formula": "Cu2Ga3", "space_group": "C2/c", "property": "Bader charges", "method": {"name": "r²SCAN, with Bader's analysis of the density", "program": "our DFT code", "known_error": "In our tests on over 100 crystals, our DFT code's and VASP's mean charges of an element differed by 0.01 e in the median, and by about 0.3 e at most, in perchlorates, where our DFT code's match a calculation with all the electrons."}, "notes": ["Sites are numbered by element in the order of the structure's list, and are given only where an element's atoms differ by 0.05 e or more.", "A Bader charge is not an oxidation state: in a salt it's usually smaller, and in an alloy it also counts how the atoms share the space.", "Our own script averages the atoms' charges, and gives any maximum of the density on a bond between two like atoms of a non-metal or metalloid to those atoms.", "Electrons between the atoms, as in an electride, count as an atom's unless the density has a maximum there."], "values": {"mean_charges_e": {"Cu": -0.24, "Ga": 0.16}, "charges_of_unlike_sites_e": {"Ga1": 0.1, "Ga2": 0.19}, "mean_basin_volumes_Å3": {"Cu": 13.4, "Ga": 15.9}}, "structure": {"cell": {"a": 12.064, "b": 4.277, "c": 6.934, "beta": 123.43}, "sites": [["Cu", "8f", 0.0791, 0.1824, 0.1729], ["Ga", "4e", 0, 0.692, 0.25], ["Ga", "8f", 0.1776, 0.3091, 0.6049]], "relaxed_in": "r²SCAN", "starting_structure": "a calculated one from the Alexandria database"}, "ground_state": {"method": "r²SCAN", "program": "our DFT code", "energy_above_hull_meV_per_atom": 58, "magnetic_order": "none"}, "run_times": {"this_property": ["Our DFT code, r²SCAN single point with Bader charges (10 atoms, 576 k-points): 16 s on 16 vCPUs (AMD EPYC)."]}}